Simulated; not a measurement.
{"formula": "HfTaW", "space_group": "Imma", "property": "plasma frequency and Fermi velocity", "method": {"name": "r²SCAN", "program": "The DFT code and BoltzTraP2 26.3.1", "known_error": "In our tests on 28 metals, its plasma frequencies missed the measured ones by 13% in the median and were mostly too high, most of all in the magnets Fe and FeSn, at 1.7 and 2.6 times the measured."}, "notes": ["BoltzTraP2 interpolated the bands from 729 irreducible k-points. The sums over the Fermi surface are at 300 K, without spin–orbit coupling. The plasma frequency is Drude's, unscreened. All electrons are taken to have one mean free path λ, which isn't calculated. Correlations that make electrons heavier are left out."], "values": {"plasma_frequency_eV": 4.43, "rms_fermi_velocity_1e5_m_per_s": 3.44, "resistivity_times_mean_free_path_1e-16_ohm_m2": 9.87, "lowest_plasma_frequency_eV": 4.05, "highest_plasma_frequency_eV": 4.91, "resistivity_times_mean_free_path_along_best_axis_1e-16_ohm_m2": 8.47, "resistivity_times_mean_free_path_along_worst_axis_1e-16_ohm_m2": 10.9}, "structure": {"cell": {"a": 5.351, "b": 5.551, "c": 7.654}, "sites": [["Hf", "4e", 0, 0.25, 0.6238], ["Ta", "4a", 0, 0, 0], ["W", "4c", 0.25, 0.25, 0.25]], "relaxed_in": "r²SCAN", "starting_structure": "a calculated one from the Alexandria database"}, "ground_state": {"method": "r²SCAN", "program": "dft", "energy_above_hull_meV_per_atom": 14, "magnetic_order": "none"}, "notes_on_the_results": {"notes": ["The plasma frequency is 4.91 eV along a, 4.29 along b and 4.05 along c, with a root mean square of 4.43. On their own k-mesh, these sums have 1.21 states per eV and atom at the Fermi level.", "The resistivity times λ is 8.47 × 10⁻¹⁶ Ω m² along a, 10.7 along b and 10.9 along c, with a harmonic mean of 9.87."]}, "run_times": {"this_property": ["r²SCAN single point with band energies (6 atoms, 400 k-points, bands at 125 k-points): 15 s on 4 vCPUs (AMD EPYC).", "r²SCAN single point with band energies, 4 runs (6 atoms, 400 k-points): from 9 s (bands at 280 k-points) to 18 s (bands at 729 k-points) on 16 vCPUs (AMD EPYC), summing to 49 s.", "BoltzTraP2, band interpolation and Boltzmann transport, 3 runs (6 atoms, 7 bands): from 10 s (280 irreducible k-points) to 13 s (729 irreducible k-points) on 4 vCPUs (AMD EPYC), summing to 35 s.", "Together these used 16 vCPU-minutes."]}}